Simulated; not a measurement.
{"formula": "Co4InSn6", "space_group": "I-42m", "property": "Mössbauer parameters", "of": {"nucleus": "119Sn"}, "method": {"name": "r²SCAN", "program": "dft", "known_error": "In our tests its isomer shifts missed 27 measured ones by 0.12 mm/s on average, and its splittings were typically a quarter off, and too large for tin(II)."}, "notes": ["The parameters are for atoms at rest. Velocities are for the γ ray of 23.87 keV. The splitting has the sign of eQVzz, for the excited level's tabulated quadrupole moment Q of −132 mb (Stone, IAEA, INDC(NDS)-0833, 2021). A site's number counts its element's sites in the structure's order.", "The isomer shift is against CaSnO₃ or SnO₂, from the density at the nucleus by a straight line that is fitted to the measured shifts of 27 sites. How well it ranks similar crystals hasn't been tested.", "Spin–orbit coupling is left out, which can move the gradients at and beside In and Sn. In our tests it moved some heavy elements' by next to nothing, and Bi's in Bi₂Se₃ by over half.", "The remaining notes are on the crystal's structure and ground state.", "r²SCAN puts the magnetic metals Cr, Fe and Co too low in energy beside many of their compounds, so one that has been made can seem unstable, most of all where that element is among its competing phases. r²SCAN puts grey tin, the reference for Sn, about 0.1 eV per atom too far below white tin, the metal (against the real difference in Mehl et al., arXiv:2010.07168). So a metal's formation energy can be about 0.1 eV too high for each Sn atom, as our fit to measured intermetallics also finds, with a wide scatter. That changes its energy above the hull only where elemental Sn is a competing phase."], "values": {"sites": {"Sn1": {"isomer_shift_mm_per_s": 1.98, "quadrupole_splitting_mm_per_s": 2.23, "Vzz_1e21_V_per_m2": -25.4, "asymmetry": 0.6, "Vzz_axis": "at right angles to c"}, "Sn2": {"isomer_shift_mm_per_s": 2.0, "quadrupole_splitting_mm_per_s": 2.04, "Vzz_1e21_V_per_m2": -24.5, "asymmetry": 0.18, "Vzz_axis": "towards a neighbouring Co"}}, "mean_isomer_shift_mm_per_s": 1.99}, "structure": {"cell": {"a": 6.613, "c": 9.418}, "sites": [["Co", "8i", 0.1726, 0.1726, 0.4254], ["In", "2a", 0, 0, 0], ["Sn", "4c", 0, 0.5, 0], ["Sn", "8i", 0.1664, 0.1664, 0.7126]], "relaxed_in": "r²SCAN", "starting_structure": "a calculated one from the Alexandria database"}, "ground_state": {"method": "r²SCAN", "program": "dft", "energy_above_hull_meV_per_atom": 95, "magnetic_order": "none"}, "notes_on_the_results": {"notes": ["By Löwdin's projections, Sn1's valence shell holds 1.45 s and 2.61 p electrons, of which the p orbital along the axis of Vzz holds 1.03 electrons, and the two across it 0.79 each on average; Sn2's valence shell holds 1.47 s and 2.65 p electrons, of which the p orbital along the axis of Vzz holds 1.05 electrons, and the two across it 0.80 each on average. These counts move charge from anions to cations, so they compare only between sites with like neighbours, and to about 0.03 electron. In our tests such counts followed large changes of a gradient, but not always those of about 10%. In a few test crystals an s electron was worth about +3.6 mm/s of shift, and a p electron −0.4."]}, "run_times": {"this_property": ["r²SCAN single point with electric field gradients (11 atoms, 10×10×10 k-mesh): 20 s on 16 vCPUs (AMD EPYC).", "r²SCAN single point with electric field gradients (11 atoms, 432 k-points): 36 s on 4 vCPUs (AMD EPYC).", "r²SCAN single point (11 atoms, 432 k-points): 46 s on 4 vCPUs (AMD EPYC).", "Together these used 11 vCPU-minutes."]}}